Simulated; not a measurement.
{"formula": "TaFe3", "space_group": "R3m", "property": "relaxed structure and formation energy", "method": {"name": "r²SCAN", "program": "dft", "known_error": "On magnetic metals in our tests, it missed measured formation enthalpies by 0.08 eV per atom and volumes by 2% on average. Its competing phases and elements may have used any of our builds. Put on one zero, their energies agreed within 0.13 meV per atom in nine of ten, but about one magnetic run in fifty ended in another state."}, "notes": ["A learned potential took the relaxation's first steps, and DFT finished it. No distortion of lower symmetry was looked for, except any that an order of spins or orbitals brings, so the crystal may be unstable against one.", "The values with spin–orbit coupling rest on a further run, with no atom moved and the spins started along c. All the others leave it out.", "The hull is built from a list of measured and predicted phases of these elements, in the same method. Most of those were relaxed by a learned potential and then loosely by DFT, which in a few left the potential's cell as it was.", "In our tests the cohesive energies of 22 transition metals missed by 0.4 eV per atom on average, and a compound carries its elements' errors in proportion.", "The states at the Fermi level are averaged over about 0.1 eV.", "A label such as Ta1 counts that element's sites, in the structure's order.", "The formation energy is relative to bcc Ta and ferromagnetic bcc Fe.", "r²SCAN puts the magnetic metals Cr, Fe and Co too low in energy beside many of their compounds, so one that has been made can seem unstable, most of all where that element is among its competing phases. In our tests, the formation energies of CoSb, Co₂P, Zr₂Co, HfCo₂, FeGe, FeSi and Cr₃Si lay about 0.1 to 0.2 eV per atom above measured ones, but those of Pt's alloys with Cr or Fe (CrPt₃, FePt, FePt₃ and Fe₃Pt) lay about as far below.", "r²SCAN can give a metal moments that are too large, or that the real one lacks, and can choose the wrong order."], "structure": {"cell": {"a": 4.806, "c": 23.603}, "sites": [["Ta", "3a", 0, 0, 0], ["Ta", "3a", 0, 0, 0.1262], ["Ta", "3a", 0, 0, 0.5061], ["Fe", "3a", 0, 0, 0.3149], ["Fe", "3a", 0, 0, 0.6279], ["Fe", "3a", 0, 0, 0.815], ["Fe", "9b", 0.1667, 0.8333, 0.3978], ["Fe", "9b", 0.167, 0.833, 0.899]], "relaxed_in": "r²SCAN", "before_relaxation": {"source": "a guess, made by putting other elements into another crystal's structure, and relaxing or resizing it with learned potentials", "space_group": "R3m", "cell": {"a": 4.811, "c": 23.595}, "sites": [["Ta", "3a", 0, 0, 0], ["Ta", "3a", 0, 0, 0.1269], ["Ta", "3a", 0, 0, 0.5076], ["Fe", "3a", 0, 0, 0.3154], ["Fe", "3a", 0, 0, 0.6286], ["Fe", "3a", 0, 0, 0.8154], ["Fe", "9b", 0.1669, 0.8331, 0.3986], ["Fe", "9b", 0.1666, 0.8334, 0.8991]]}}, "values": {"formation_energy_eV_per_atom": -0.062, "energy_above_hull_meV_per_atom": 1, "cohesive_energy_eV_per_atom": 5.55, "band_gap_eV": 0.0, "states_at_fermi_level_per_eV_per_atom": 0.71, "unenhanced_sommerfeld_coefficient_mJ_per_K2_per_mol_of_atoms": 1.67, "density_g_per_cm3": 11.03, "volume_Å3_per_atom": 13.12, "magnetic_order": "ferrimagnetic", "kind_of_order_is_decided_in_this_method": true, "net_moment_μB_per_formula_unit": 6.58, "formation_energy_with_spin_orbit_eV_per_atom": -0.065, "band_gap_with_spin_orbit_eV": 0.0, "states_at_fermi_level_with_spin_orbit_per_eV_per_atom": 0.74, "dimensions_of_bonding": 3, "is_polar": true, "nearest_neighbours_Å": {"Fe–Fe": 2.39, "Ta–Fe": 2.76}, "neighbours": {"Ta1": "15 Fe at 2.76 to 2.92 Å and 1 Ta at 2.98 Å", "Ta2": "12 Fe (6 at 2.81, 3 at 2.82 and 3 at 2.86 Å) and 4 Ta at 2.98 Å", "Ta3": "13 Fe at 2.78 to 2.91 Å and 3 Ta at 2.98 Å", "Fe1": "9 Fe (3 at 2.39, 3 at 2.40 and 3 at 2.82 Å) and 3 Ta at 2.81 Å [icosahedron]", "Fe2": "12 Fe (3 at 2.81 and 9 at 2.82 Å) and 4 Ta (1 at 2.87 and 3 at 2.92 Å)", "Fe3": "6 Fe at 2.42 Å and 6 Ta (3 at 2.82 and 3 at 2.83 Å) [icosahedron]", "Fe4": "7 Fe (5 at 2.40, 1 at 2.42 and 1 at 2.81 Å) and 5 Ta (2 at 2.81, 2 at 2.84 and 1 at 2.91 Å) [icosahedron]", "Fe5": "8 Fe (6 at 2.39 to 2.42 and 2 at 2.82 Å) and 4 Ta (1 at 2.76, 2 at 2.78 and 1 at 2.86 Å) [icosahedron]"}, "lowest_mixture_of_other_formulas": [{"formula": "TaFe5", "space_group": "F-43m", "share_of_atoms": 0.5, "formation_energy_eV_per_atom": -0.043, "structure_is_from": "Alexandria"}, {"formula": "TaFe2", "space_group": "P6_3/mmc", "share_of_atoms": 0.5, "formation_energy_eV_per_atom": -0.083, "structure_is_from": "the Materials Project"}], "energy_above_that_mixture_meV_per_atom": 1}, "notes_on_the_results": {"notes": ["Another structure of this formula, one built by analogy with a form of VFe₃, in space group Fm-3m, lies 47 meV per atom above the crystal.", "The relaxed crystal is itself among the listed phases, one built by analogy with a form of Ta₃MnFe₈."]}, "run_times": {"relaxation_and_ground_state": ["The learned potential PET-OMat, first guess at the structure, which DFT may not use (12 atoms): 9 s on 4 vCPUs (AMD EPYC).", "r²SCAN single point, 3 runs (12 atoms, spin-polarised): from 41 s (64 k-points) to 81 s (256 k-points, light settings) on 4 vCPUs (AMD EPYC), summing to 3.4 min.", "r²SCAN single point, 4 runs (spin-polarised, light settings): from 38 s (24 atoms, 128 k-points) to 1.7 min (12 atoms, 256 k-points) on 16 vCPUs (AMD EPYC), summing to 4.4 min.", "r²SCAN relaxation, 3 runs (spin-polarised): from 24 s (12 atoms, 256 k-points, 6 steps) to 2.3 min (24 atoms, 120 k-points, 8 steps) on 16 vCPUs (AMD EPYC), summing to 3.2 min.", "r²SCAN single point, 14 runs (12 atoms, 256 k-points, light settings): from 15 s to 35 s (both of those: spin-polarised) on 4 vCPUs (AMD EPYC), summing to 5.8 min.", "r²SCAN single point, 18 runs (spin-polarised): from 13 s (24 atoms, 128 k-points, light settings) to 37 s (24 atoms, 392 k-points) on 16 vCPUs (AMD EPYC), summing to 6.1 min.", "r²SCAN single point, with its SCF unconverged, 2 runs (12 atoms, 256 k-points, spin-polarised, light settings): 3.2 to 3.8 min each on 4 vCPUs (AMD EPYC).", "r²SCAN single point with band energies (12 atoms, 784 k-points, bands at 154 k-points, spin-polarised): 29 s on 16 vCPUs (AMD EPYC).", "r²SCAN single point with density of states (12 atoms, 108 k-points, 864-point k-mesh for the density of states, spin-polarised): 18 s on 16 vCPUs (AMD EPYC).", "r²SCAN+SOC single point with density of states (12 atoms, 108 k-points, 864-point k-mesh for the density of states): 54 s on 16 vCPUs (AMD EPYC).", "Together these used 5.2 vCPU-hours."]}}